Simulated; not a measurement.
{"formula": "Cu3AsS4", "space_group": "Pmn2_1", "property": "vacancy", "of": {"defect": "Cu vacancy", "site": ["Cu", "4b", 0.2494, 0.3285, 0.5047], "charge": 0}, "method": {"name": "r²SCAN supercell, relaxed in a fixed cell", "program": "dft", "known_error": "In 25 pure metals the vacancy's energy was 0.3 eV from the measured one on average and up to 1.1 eV off, and five vacancies other than O's in compounds with a gap were 0.2 to 1.1 eV too low; no alloy or metallic compound was checked, and of magnetic compounds only two oxides, whose O vacancies were 0.3 and 0.9 eV too high."}, "notes": ["It is in a supercell of 64 atoms that repeats every 11.5 Å.", "In the compound the chemical potential of Cu is at most its element's, and wherever it is lower, the vacancy costs less by as much.", "This functional tends to spread holes that may really be localised, with a distortion and a deep level, and no starting structure was made to localise one.", "Only the neutral defect was calculated, though in a crystal with a gap a charged one may cost less.", "An element's sites are numbered in the order in which the structure lists them.", "The remaining notes are on the crystal's structure and ground state.", "r²SCAN puts Cu's and Ag's filled d levels too high, so such a compound's gap is typically 0.6 to 1.1 eV too narrow, and can close."], "caution": "Some of these results are doubtful; see the notes after them.", "values": {"formation_energy_with_its_atom_put_in_its_element_eV": 0.47, "the_same_with_no_atom_moved_eV": 0.65, "element_as": "fcc Cu (space group Fm-3m)", "change_of_net_moment_muB": null}, "structure": {"cell": {"a": 7.373, "b": 6.407, "c": 6.127}, "sites": [["Cu", "2a", 0, 0.1595, 0], ["Cu", "4b", 0.2494, 0.3285, 0.5047], ["As", "2a", 0, 0.83, 0.498], ["S", "2a", 0, 0.1575, 0.3719], ["S", "2a", 0, 0.8268, 0.8646], ["S", "4b", 0.2489, 0.6626, 0.3747]], "relaxed_in": "r²SCAN", "starting_structure": "a measured one from the Crystallography Open Database"}, "ground_state": {"method": "r²SCAN", "program": "dft", "energy_above_hull_meV_per_atom": 24, "magnetic_order": "none"}, "notes_on_the_results": {"notes": ["Of the sites that DFT relaxed, the cheapest is Cu2.", "Relaxing moves the nearest atoms: 4 S by 0.06 Å inwards on average.", "It has no moment in this cell, where both spins share an odd number of electrons equally, though a lone vacancy would have at least one unpaired. The crystal's gap in r²SCAN is 0.16 eV, and the vacancy leaves 1.0 holes in the valence band or near it. Electrons or holes crowd the band of so small a cell, and an estimate of that, 0.15 eV, has been taken off the energy. Even so, the vacancy's energy can lie 0.5 eV from a lone one's.", "A learned potential (PET-OMat) gave DFT its first guesses, and found no other low minimum by pushing the atoms around this vacancy. Also relaxed: Cu1, at the same energy (its largest move is S's 0.08 Å)."]}, "run_times": {"this_property": ["The learned potential PET-OMat, relaxations of a supercell with a vacancy (63 atoms, 2 defect positions): 32 s on 16 vCPUs (Intel Xeon).", "r²SCAN relaxation in a fixed cell, 3 runs (2×2×2 k-mesh): from 35 s (63 atoms, 4 steps) to 46 s (64 atoms, 5 steps) on 16 vCPUs (AMD EPYC), summing to 2.0 min.", "r²SCAN single point, 8 runs (63 atoms): from 27 s (2×2×2 k-mesh) to 2.5 min (45 k-points) on 16 vCPUs (AMD EPYC), summing to 10 min.", "r²SCAN single point, 2 runs (16 atoms): 23 s (32 k-points) and 84 s (180 k-points) on 4 vCPUs (AMD EPYC).", "Together these used 3.5 vCPU-hours.", "Its runs, timed or not, include those on the perfect crystal, but not any shared ones behind its element's energy."]}}